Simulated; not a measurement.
{"formula": "Sm3Si2O6Cl5", "space_group": "C2/m", "property": "vacancy", "of": {"defect": "Si vacancy", "charge": 0}, "method": {"name": "r²SCAN supercell, relaxed in a fixed cell", "program": "our DFT code", "known_error": "In 25 pure metals the vacancy's energy was 0.3 eV from the measured one on average and up to 1.1 eV off, and five vacancies other than O's in compounds with a gap were 0.2 to 1.1 eV too low; no alloy or metallic compound was checked, and of magnetic compounds only two oxides, whose O vacancies were 0.3 and 0.9 eV too high."}, "notes": ["It is in a supercell of 64 atoms that repeats every 10.6 Å.", "The 4f electrons of Sm are held in the core, so a vacancy's electrons or holes can't change their number here. If they do in the real crystal, the vacancy takes less energy.", "In the compound the chemical potential of Si is at most its element's, and wherever it is lower, the vacancy costs less by as much.", "Only the neutral defect was calculated, though in a crystal with a gap a charged one may cost less.", "The remaining notes are on the crystal's structure and ground state.", "Sm is calculated as trivalent, with its 4f electrons held in the core, so their moment and levels are left out. Its PAW file is pslibrary's, regenerated with an added f projector that was set by agreement with VASP.", "Sm's empty 4f level may really lie below the conduction band, and narrow the gap.", "The gap in r²SCAN is usually too narrow, unless a real 4f level lies inside it."], "caution": "Some of these results are doubtful; see the notes after them.", "values": {"formation_energy_with_its_atom_put_in_its_element_eV": 12.99, "element_as": "Si (space group Fd-3m)", "change_of_net_moment_without_4f_moments_muB": 0.0}, "structure": {"cell": {"a": 10.64, "b": 10.579, "c": 11.913, "beta": 103.1}, "sites": [["Sm", "4e", 0.25, 0.25, 0], ["Sm", "8j", 0.1665, 0.248, 0.6687], ["Si", "8j", 0.036, 0.1445, 0.1419], ["O", "4g", 0, 0.1465, 0], ["O", "4i", 0.0464, 0, 0.1865], ["O", "8j", 0.086, 0.2155, 0.828], ["O", "8j", 0.1736, 0.2147, 0.1719], ["Cl", "4i", 0.2314, 0, 0.6684], ["Cl", "4i", 0.3157, 0, 0.0036], ["Cl", "4i", 0.3819, 0, 0.3588], ["Cl", "8j", 0.106, 0.2127, 0.4203]], "relaxed_in": "r²SCAN", "starting_structure": "a calculated one from the Materials Project"}, "ground_state": {"method": "r²SCAN", "program": "our DFT code", "energy_above_hull_meV_per_atom": 12, "magnetic_order_without_4f_moments": "none"}, "notes_on_the_results": {"notes": ["Those differ slightly, which adds to the error of any difference between the runs, and can by itself fail a check.", "With no atom moved, it would take 18.61 eV in a run without spin, and perhaps far less with spin.", "Relaxing moves the nearest atoms: 4 O by between 1.05 Å inwards and 0.38 Å outwards. That counts only the distance from the site, and the whole move is up to 1.92 Å. The distances that shorten by 0.4 Å or more, to under 3.6 Å, are 1 O–Sm from 2.88 to 2.42 Å, 2 O–O from 2.72 to 1.43 Å, 1 O–Sm from 4.52 to 3.25 Å, 1 O–Sm from 4.47 to 3.39 Å, 1 O–Si from 4.06 to 2.64 Å, 1 O–Si from 4.07 to 3.55 Å and 2 more, which may include new bonds.", "The crystal's gap in r²SCAN is 5.11 eV, and the vacancy leaves 2.0 electrons in it, about 1.2 eV above the valence band. Its empty levels lie down to about 0.1 eV under the conduction band.", "The vacancy is set against the supercell relaxed without it, which lies 0.15 eV under the undistorted crystal. A learned potential (PET-OMat) gave DFT its first guess. It finds the crystal itself ready to distort, as DFT does, so it didn't look for other minima, and one may be lower. Ten further starting structures for DFT had a new bond or two between the vacancy's anions, or one anion moved into the empty site. One of the second kind gave the lowest form. Its lead over the other forms may include the crystal's own gain. Also relaxed: the same site from a starting structure with an anion in the empty site, 0.10 eV higher (its largest move is O's 1.87 Å, its shortest new contact is O–O at 1.43 Å and its highest filled level lies about 1.1 eV above the valence band); the same site from the undistorted crystal, 0.49 eV higher (its largest move is O's 1.19 Å, its shortest new contact is O–O at 1.31 Å and its highest filled level lies about 1.1 eV above the valence band); the same site from a starting structure with an anion in the empty site, 0.76 eV higher (its largest move is Sm's 1.59 Å, its shortest new contact is O–O at 1.42 Å and its highest filled level lies about 0.9 eV above the valence band); the same site from a starting structure with bonded anions, 0.98 eV higher; the same site from a starting structure with bonded anions, 1.00 eV higher; the same site from its first guess, 1.27 eV higher; the same site from a starting structure with bonded anions, 1.46 eV higher; the same site from a starting structure with bonded anions, 1.49 eV higher; the same site from a starting structure with bonded anions, 1.57 eV higher."]}, "run_times": {"this_property": ["The learned potential PET-OMat, relaxations of a supercell with a vacancy (63 atoms, 1 defect position): 1.7 min on 16 vCPUs (AMD EPYC).", "Our DFT code, r²SCAN relaxation in a fixed cell, 15 runs (6 k-points): from 29 s (64 atoms, 7 steps) to 2.4 min (63 atoms, spin-polarised, 21 steps) on 16 vCPUs, summing to 15 min.", "Our DFT code, r²SCAN single point, 29 runs: from 14 s (32 atoms, 36 k-points) to 56 s (63 atoms, 6 k-points, spin-polarised) on 16 vCPUs, summing to 14 min.", "Our DFT code, r²SCAN single point (32 atoms, 12 k-points): 20 s on 4 vCPUs (Intel Xeon).", "Our DFT code, r²SCAN single point (63 atoms, 6 k-points, spin-polarised): 2.0 min on 16 vCPUs (AMD EPYC).", "Together these used 8.6 vCPU-hours.", "Its runs, timed or not, include those on the perfect crystal, but not any shared ones behind its element's energy."]}}